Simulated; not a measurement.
{"formula": "Cs3Sn4Cl12", "space_group": "Im-3m", "property": "orbital make-up of the electronic states", "method": {"name": "r²SCAN+rVV10, with Löwdin's projections of the states", "program": "our DFT code", "known_error": "In our tests on 61 crystals, our DFT code and VASP agreed within 0.05 eV on a centre and 1 point on a share nine times in ten, but another choice of orbitals often changes a share by 10 to 60% of itself, and typically moves a centre by 0.1 eV, or by 0.3 for an early metal's d and 0.7 for a metal's p."}, "notes": ["Our DFT code projects the states on free atoms' orbitals, made orthogonal by Löwdin's method, and our own script averages over energy, so counts and shares are approximate.", "A shell's centre is the mean energy of the middle 80% of its filled states, over all its element's atoms, and its marks are the means around their 10% and 90% points. Its count includes its share of the bonds, so a formally empty shell has one too.", "Energies are from the Fermi level, and states are counted down to −17 eV. A shell may have gaps between its marks, so its centre is a mean and needn't be a level. Weight in a distant band can pull a mark far out, and the centre too.", "Densities of states are of both spins, and are converged to about 5%, except beside narrow peaks and in dips. Those at the Fermi level are averaged over about 0.1 eV, so beside a steep edge they take in its tail.", "The empty d shell of Cs isn't projected on, though those of Ca, Sr and Ba are. So the other atoms' figures take in part of that weight, and can read up to about a fifth higher than they would beside one of those three.", "The rest of the states lies in shells that aren't named, such as most elements' outer s, or in no orbital, as between the atoms. Most metals' empty p shells aren't projected on, so their neighbours' counts and shares take in part of that weight.", "These states are calculated without spin–orbit coupling, which would split Cs 5p and Sn 5p."], "caution": "The crystal's structure or ground state is in some doubt; see the notes after the results.", "structure": {"cell": {"a": 10.848}, "sites": [["Cs", "6b", 0, 0.5, 0.5], ["Sn", "8c", 0.25, 0.25, 0.25], ["Cl", "24h", 0, 0.2558, 0.2558]], "relaxed_in": "r²SCAN+rVV10", "starting_structure": "a calculated one from the Alexandria database"}, "values": {"filled_shells": {"Cs 5p": {"electrons_per_atom": 6.0, "centre_eV": -8.17, "lower_mark_eV": -8.2, "upper_mark_eV": -8.1}, "Sn 5s": {"electrons_per_atom": 1.8, "centre_eV": -5.46, "lower_mark_eV": -10.1, "upper_mark_eV": -0.7}, "Sn 5p": {"electrons_per_atom": 1.5, "centre_eV": null, "lower_mark_eV": null, "upper_mark_eV": -2.2}, "Cl 3p": {"electrons_per_atom": 5.5, "centre_eV": -3.37, "lower_mark_eV": -5.5, "upper_mark_eV": -2.4}}, "states_at_the_fermi_level_per_eV_per_atom": 0.12, "mean_states_per_eV_per_atom_in_ranges_from_the_fermi_level": {"−1.5 to 0 eV": 0.17, "−0.3 to 0 eV": 0.14, "0 to 0.3 eV": 0.1, "0 to 1.5 eV": 0.035}, "shares_at_the_fermi_level_percent": {"Cl 3p": 45, "Sn 5s": 38, "Sn 5p": 11, "the rest": 5}, "states_at_the_fermi_level_per_eV_per_atom_of_its_element": {"Sn 5s": 0.22, "Sn 5p": 0.067, "Cl 3p": 0.089}}, "ground_state": {"method": "r²SCAN+rVV10", "program": "our DFT code", "energy_above_hull_meV_per_atom": 62, "magnetic_order": "none"}, "notes_on_the_results": {"notes": ["Part of Sn 5p lies far down, among the s bands, which pull its lower mark down to −15.8 eV, and can pull its centre too, which comes out at −6.69 eV, so neither is given as a value.", "Within 1.5 eV of the Fermi level the density of states, per eV and atom and averaged over about 0.1 eV, is highest (0.22) at −1.10 eV. It stays above half of that from −1.58 to +0.13 eV, which reaches beyond those 1.5 eV. Within 1.5 eV of the Fermi level it is lowest (0.000) at the upper end of that range.", "The remaining notes are on the crystal's structure and ground state.", "In our runs, under 1% of the halogen-rich crystals that began from a measured structure were metals without moments. So the real crystal may distort, split its valences or take moments, and have a gap, though HSE06 seldom opened one in such a metal's own structure."]}, "run_times": {"this_property": ["Our DFT code, r²SCAN+rVV10 single point with density of states (19 atoms, 5×5×5 k-mesh, 9×9×9 k-mesh for the density of states): 57 s on 16 vCPUs (Intel Xeon)."]}}